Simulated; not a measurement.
{"material": "amorphous Ge₄₀Se₃₉S₂₁", "family": "selector and phase-change alloys", "design": {"base": "Ge", "second": "Se", "second_percent": 39, "third": "S", "third_percent": 21, "fourth": null, "fourth_percent": 0}, "nominal_atomic_percent": {"Ge": 40.0, "S": 21.0, "Se": 39.0}, "method": "A learned potential (a NEP) cooled 6 melts of about 100 atoms (starting temperature 1200 K) at 0.7 K/ps, under 0.3 GPa, and another, PET-MAD, annealed them. r²SCAN+rVV10 then relaxed each glass's atoms and volume at 0 K. The melts were cooled under a load, which was chosen to bring six trial glasses near their measured densities. So fast a quench leaves more disorder than a real glass has, and the composition may really crystallise or unmix. VASP then calculated the cells in r²SCAN+rVV10 at one k-point, without spin. A learned potential proposes how the ions follow a strain or a field, and directions in which it slides are pinned. That can leave one cell's modulus a fifth too high. The moduli are Voigt's averages, an upper bound. Neighbours are counted within 0.4 Å of the sum of their covalent radii but not across four-membered rings, and their means are over the atoms. The mean bond length averages each kind of bond's median. The formation energy is from the elements' crystals and molecules, with no correction. The electrons' responses are plain r²SCAN's. The spectrum is of independent electrons on a finer mesh, with the empty bands raised by HSE06's shift. Tauc's line is fitted where α is 100,000 to 400,000 per cm. The index is at 1550 nm, from that spectrum alone. The index leaves out the defects' absorption, below the Tauc gap or under 0.25 eV in r²SCAN. A nearly gapless cell's index can be a fifth from the others'.", "check_against_measurements": {"summary": "Against measurements on chalcogenide films and glasses, this method's mean error, and its root-mean-square error in a change, were: density 3% low and 4% (32 cases, and 1 with no value); Young's modulus 14% low and 20% (32 cases); index 7% high and 11% (18 cases); dielectric constant κ 4% high and 24% (8 cases, and 2 with no value); Tauc gap 22% low and 29% (27 cases). Over amorphous materials of all sorts, they were 1% high and 2% for 50 bond lengths, and 1% high and 13% for 53 coordination numbers. Between like materials the Tauc gap did no better than predicting no change. There were too few cases to judge dielectric constant κ. No formation energy or thermal conductivity was compared.", "properties": {"density": {"bar": "met", "least_change_taken_as_resolved": "10%"}, "Young's modulus": {"bar": "missed, with an error in a change of 20%, against a bar of 13% and 44% for predicting no change", "least_change_taken_as_resolved": "22%"}, "refractive index": {"bar": "missed, with an error in a change of 11%, against a bar of 3.5% and 22% for predicting no change", "least_change_taken_as_resolved": "13%"}, "mean bond length": {"bar": "missed, with an error in a change of 2.7% among films, against a bar of 2% and 22% for predicting no change", "least_change_taken_as_resolved": "4%"}, "mean coordination number": {"bar": "missed, with an error in a change of 13% (15% among films), against a bar of 10% and 69% for predicting no change", "least_change_taken_as_resolved": "17%"}}, "failed": {"Tauc gap, between like materials": "an error in a change of 29%, against a bar of 9% and 24% for predicting no change"}}, "remarks": ["Tauc's line is fitted to the cells' mean r²SCAN spectrum of independent electrons, raised by that much, where α is 100,000 to 400,000 cm⁻¹."], "density_g_per_cm3": {"mean": 4.068, "standard_error": 0.032, "cells": 6}, "youngs_modulus_gpa": {"mean": 23.244, "standard_error": 1.223, "cells": 6}, "refractive_index": {"mean": 2.729, "standard_error": 0.019, "cells": 4}, "static_dielectric_constant": {"mean": 12.749, "standard_error": 0.158, "cells": 4}, "tauc_gap_ev": {"mean": 1.363, "standard_error": 0.064, "cells": 4}, "mean_coordination": {"mean": 2.77, "standard_error": 0.015, "cells": 6}, "mean_bond_length_angstrom": {"mean": 2.365, "standard_error": 0.002, "cells": 6}, "formation_energy_ev_per_atom": {"mean": -0.199, "standard_error": 0.003, "cells": 6}, "neighbours": {"Ge": {"Ge": {"number": 0.292, "median_distance_angstrom": 2.558}, "S": {"number": 1.146, "median_distance_angstrom": 2.258}, "Se": {"number": 2.171, "median_distance_angstrom": 2.408}}, "S": {"Ge": {"number": 2.183, "median_distance_angstrom": 2.258}}, "Se": {"Ge": {"number": 2.226, "median_distance_angstrom": 2.408}}}, "spectrum": {"note": "Near and below the gap it includes the defect states that so fast a quench leaves.", "photon_energy_ev": [0.4, 0.9, 1.4, 1.9, 2.4, 2.9, 3.4, 3.9, 4.4], "epsilon_2": [0.0, 0.0, 0.382, 1.614, 3.033, 4.336, 5.559, 6.838, 7.93]}, "notes_on_the_results": {"remarks": ["HSE06's highest filled and lowest empty levels at Γ, which may be a defect's, lie 1.38, 1.27, 1.32, 1.48 eV apart in the cells. It puts the six levels on each side of the gap 0.49 eV further apart, on average, than r²SCAN does.", "The cells' own indices are 2.682, 2.750, 2.715, 2.767, and those cells' mean density is 4.083 g/cm³."]}, "run_times": ["melt and quench on a learned NEP in LAMMPS, and an anneal on PET-MAD-S 1.6, 6 runs (100 atoms): 835 to 842 s each on 4 vCPUs (Intel Xeon).", "r²SCAN+rVV10 relaxation in VASP, 6 runs (100 atoms): 468 to 1,353 s each on 16 vCPUs (AMD EPYC, Intel Xeon).", "r²SCAN response to a field in VASP, 4 runs (100 atoms): 992 to 3,648 s each on 16 vCPUs (AMD EPYC, Intel Xeon).", "r²SCAN+rVV10 force constants in VASP, 4 runs (100 atoms): 473 to 790 s each on 16 vCPUs (AMD EPYC).", "r²SCAN+rVV10 elastic constants in VASP, 6 runs (100 atoms): 475 to 1,132 s each on 16 vCPUs (AMD EPYC, Intel Xeon).", "HSE06 levels in VASP, 4 runs (100 atoms): 127 to 198 s each on 16 vCPUs (AMD EPYC).", "r²SCAN optical spectrum in VASP, 4 runs (100 atoms): 549 to 804 s each on 16 vCPUs (AMD EPYC)."]}